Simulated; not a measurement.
{"formula": "C26H36N2O10Zn", "space_group": "C2", "property": "electric field gradients and quadrupole couplings", "method": {"name": "r²SCAN+rVV10", "program": "dft", "known_error": "In our tests on 74 crystals, 83 quadrupole couplings of various elements lay typically 10% from the measured ones, and within 25% four times in five, though small ones can be far off."}, "notes": ["The gradients are for atoms at rest. Vzz is the tensor's principal value of largest size. A coupling is the size of eQVzz/h, for the isotope's tabulated quadrupole moment Q (Stone, IAEA, INDC(NDS)-0833, 2021). A site's number counts its element's sites in the structure's order.", "Our tests had no ²H, and no ¹⁴N in a molecule. Where water or a CH₃, NH₃ or NH₄ group turns, a measured coupling is an average, and can be far smaller.", "The remaining notes are on the crystal's structure and ground state.", "In a crystal of molecules, the gap in r²SCAN+rVV10 was typically 35 to 45% narrower than by G₀W₀ in our tests."], "caution": "Some of these results are doubtful; see the notes after them.", "structure": {"cell": {"a": 20.896, "b": 6.318, "c": 10.561, "beta": 104.51}, "sites": [["N", "4c", 0.2046, 0.0249, 0.3275], ["H", "4c", 0.024, 0.4029, 0.1353], ["H", "4c", 0.0388, 0.3409, 0.3788], ["H", "4c", 0.0579, 0.3031, 0.5499], ["H", "4c", 0.0506, 0.9315, 0.3705], ["H", "4c", 0.085, 0.5563, 0.1998], ["H", "4c", 0.068, 0.4715, 0.7921], ["H", "4c", 0.1028, 0.4885, 0.483], ["H", "4c", 0.074, 0.9277, 0.5438], ["H", "4c", 0.1115, 0.1763, 0.2488], ["H", "4c", 0.1253, 0.81, 0.4543], ["H", "4c", 0.1693, 0.1626, 0.5439], ["H", "4c", 0.1677, 0.6466, 0.758], ["H", "4c", 0.1972, 0.8841, 0.3678], ["H", "4c", 0.163, 0.9057, 0.1363], ["H", "4c", 0.1804, 0.91, 0.919], ["H", "4c", 0.2056, 0.1475, 0.1455], ["H", "4c", 0.2185, 0.5889, 0.1098], ["H", "4c", 0.2427, 0.7114, 0.614], ["Zn", "2a", 0, 0.7597, 0], ["C", "4c", 0.0584, 0.0718, 0.884], ["C", "4c", 0.0791, 0.3341, 0.4676], ["C", "4c", 0.0926, 0.9434, 0.4563], ["C", "4c", 0.1144, 0.3858, 0.8113], ["C", "4c", 0.1177, 0.1779, 0.8574], ["C", "4c", 0.1271, 0.1566, 0.4582], ["C", "4c", 0.1536, 0.1815, 0.3349], ["C", "4c", 0.1707, 0.4842, 0.7926], ["C", "4c", 0.189, 0.3937, 0.3401], ["C", "4c", 0.178, 0.0709, 0.883], ["C", "4c", 0.2069, -0.0092, 0.1907], ["C", "4c", 0.2314, 0.3788, 0.8211], ["C", "4c", 0.2344, 0.1709, 0.8663], ["O", "4c", 0.0032, 0.159, 0.8561], ["O", "4c", 0.0446, 0.5426, 0.1288], ["O", "4c", 0.069, 0.8878, 0.9368], ["O", "4c", 0.1618, 0.5649, 0.311], ["O", "4c", 0.2533, 0.3749, 0.3832]], "relaxed_in": "r²SCAN+rVV10", "starting_structure": "a measured one from the Crystallography Open Database"}, "values": {"sites": {"N": {"Vzz_1e21_V_per_m2": -8.96, "asymmetry": 0.29, "Vzz_axis": "at 66° to the line to its nearest atom, an H", "isotope": "14N", "quadrupole_coupling_size_MHz": 4.43, "highest_NQR_line_MHz": 3.64}, "H1": {"Vzz_1e21_V_per_m2": 2.91, "asymmetry": 0.17, "isotope": "2H", "quadrupole_coupling_size_MHz": 0.201, "highest_NQR_line_MHz": 0.159}, "H2": {"Vzz_1e21_V_per_m2": 2.76, "asymmetry": 0.02, "isotope": "2H", "quadrupole_coupling_size_MHz": 0.191, "highest_NQR_line_MHz": 0.144}, "H3": {"Vzz_1e21_V_per_m2": 2.84, "asymmetry": 0.03, "isotope": "2H", "quadrupole_coupling_size_MHz": 0.196, "highest_NQR_line_MHz": 0.149}, "H4": {"Vzz_1e21_V_per_m2": 2.75, "asymmetry": 0.02, "isotope": "2H", "quadrupole_coupling_size_MHz": 0.19, "highest_NQR_line_MHz": 0.144}, "H5": {"Vzz_1e21_V_per_m2": 3.29, "asymmetry": 0.16, "isotope": "2H", "quadrupole_coupling_size_MHz": 0.227, "highest_NQR_line_MHz": 0.179}, "H6": {"Vzz_1e21_V_per_m2": 2.87, "asymmetry": 0.05, "isotope": "2H", "quadrupole_coupling_size_MHz": 0.198, "highest_NQR_line_MHz": 0.151}, "H7": {"Vzz_1e21_V_per_m2": 2.87, "asymmetry": 0.03, "isotope": "2H", "quadrupole_coupling_size_MHz": 0.198, "highest_NQR_line_MHz": 0.15}, "H8": {"Vzz_1e21_V_per_m2": 2.8, "asymmetry": 0.03, "isotope": "2H", "quadrupole_coupling_size_MHz": 0.194, "highest_NQR_line_MHz": 0.147}, "H9": {"Vzz_1e21_V_per_m2": 2.52, "asymmetry": 0.05, "isotope": "2H", "quadrupole_coupling_size_MHz": 0.174, "highest_NQR_line_MHz": 0.133}, "H10": {"Vzz_1e21_V_per_m2": 2.84, "asymmetry": 0.05, "isotope": "2H", "quadrupole_coupling_size_MHz": 0.196, "highest_NQR_line_MHz": 0.15}, "H11": {"Vzz_1e21_V_per_m2": 2.64, "asymmetry": 0.03, "isotope": "2H", "quadrupole_coupling_size_MHz": 0.183, "highest_NQR_line_MHz": 0.138}, "H12": {"Vzz_1e21_V_per_m2": 2.84, "asymmetry": 0.06, "isotope": "2H", "quadrupole_coupling_size_MHz": 0.197, "highest_NQR_line_MHz": 0.151}, "H13": {"Vzz_1e21_V_per_m2": 3.46, "asymmetry": 0.14, "isotope": "2H", "quadrupole_coupling_size_MHz": 0.239, "highest_NQR_line_MHz": 0.188}, "H14": {"Vzz_1e21_V_per_m2": 2.6, "asymmetry": 0.06, "isotope": "2H", "quadrupole_coupling_size_MHz": 0.18, "highest_NQR_line_MHz": 0.137}, "H15": {"Vzz_1e21_V_per_m2": 2.87, "asymmetry": 0.02, "isotope": "2H", "quadrupole_coupling_size_MHz": 0.198, "highest_NQR_line_MHz": 0.15}, "H16": {"Vzz_1e21_V_per_m2": 2.65, "asymmetry": 0.07, "isotope": "2H", "quadrupole_coupling_size_MHz": 0.183, "highest_NQR_line_MHz": 0.141}, "H17": {"Vzz_1e21_V_per_m2": 2.86, "asymmetry": 0.07, "isotope": "2H", "quadrupole_coupling_size_MHz": 0.198, "highest_NQR_line_MHz": 0.152}, "H18": {"Vzz_1e21_V_per_m2": 1.89, "asymmetry": 0.15, "isotope": "2H", "quadrupole_coupling_size_MHz": 0.131, "highest_NQR_line_MHz": 0.103}, "Zn": {"Vzz_1e21_V_per_m2": -6.2, "asymmetry": 0.84, "isotope": "67Zn", "quadrupole_coupling_size_MHz": 18.3, "highest_NQR_line_MHz": 4.97}, "C1": {"Vzz_1e21_V_per_m2": 3.69, "asymmetry": 0.44}, "C2": {"Vzz_1e21_V_per_m2": 0.72, "asymmetry": 0.29}, "C3": {"Vzz_1e21_V_per_m2": 0.66, "asymmetry": 0.18}, "C4": {"Vzz_1e21_V_per_m2": 3.3, "asymmetry": 0.06}, "C5": {"Vzz_1e21_V_per_m2": 2.34, "asymmetry": 0.53}, "C6": {"Vzz_1e21_V_per_m2": 1.29, "asymmetry": 0.63}, "C7": {"Vzz_1e21_V_per_m2": 2.16, "asymmetry": 0.51}, "C8": {"Vzz_1e21_V_per_m2": 2.74, "asymmetry": 0.18}, "C9": {"Vzz_1e21_V_per_m2": 4.08, "asymmetry": 0.75}, "C10": {"Vzz_1e21_V_per_m2": 3.36, "asymmetry": 0.08}, "C11": {"Vzz_1e21_V_per_m2": 2.42, "asymmetry": 0.41}, "C12": {"Vzz_1e21_V_per_m2": 3.02, "asymmetry": 0.33}, "C13": {"Vzz_1e21_V_per_m2": 2.86, "asymmetry": 0.19}, "O1": {"Vzz_1e21_V_per_m2": -13.1, "asymmetry": 0.48, "isotope": "17O", "quadrupole_coupling_size_MHz": 8.11, "highest_NQR_line_MHz": 2.34}, "O2": {"Vzz_1e21_V_per_m2": -14.5, "asymmetry": 0.54, "isotope": "17O", "quadrupole_coupling_size_MHz": 9.0, "highest_NQR_line_MHz": 2.57}, "O3": {"Vzz_1e21_V_per_m2": 11.0, "asymmetry": 0.8, "isotope": "17O", "quadrupole_coupling_size_MHz": 6.8, "highest_NQR_line_MHz": 1.86}, "O4": {"Vzz_1e21_V_per_m2": -13.6, "asymmetry": 0.26, "isotope": "17O", "quadrupole_coupling_size_MHz": 8.41, "highest_NQR_line_MHz": 2.49}, "O5": {"Vzz_1e21_V_per_m2": 10.2, "asymmetry": 0.25, "isotope": "17O", "quadrupole_coupling_size_MHz": 6.29, "highest_NQR_line_MHz": 1.86}}}, "ground_state": {"method": "r²SCAN+rVV10", "program": "dft", "energy_above_hull_meV_per_atom": 132, "magnetic_order": "none"}, "notes_on_the_results": {"notes": ["By Löwdin's projections, N's p orbital along the axis of Vzz holds 1.65 electrons, and the two across it 1.20 each on average. These counts move charge from anions to cations, so they compare only between sites with like neighbours, and to about 0.03 electron. In our tests such counts followed large changes of a gradient, but not always those of about 10%.", "Where the asymmetry is near 1, Vzz's sign and axis say little.", "The remaining notes are on the crystal's structure and ground state.", "The crystal's relaxation moved far from the starting structure.", "Its cell's b ends 7% longer than in the measured structure from which it began, which is beyond the usual error."]}, "run_times": {"this_property": ["r²SCAN+rVV10 single point with electric field gradients (75 atoms, 72 k-points): 52 s on 16 vCPUs (AMD EPYC).", "r²SCAN+rVV10 single point (75 atoms, 72 k-points): 54 s on 16 vCPUs (AMD EPYC).", "Together these used 28 vCPU-minutes."]}}